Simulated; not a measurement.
{"formula": "LaCm4N5", "space_group": "I4", "property": "electric field gradients and quadrupole couplings", "method": {"name": "r²SCAN", "program": "dft", "known_error": "In our tests on 74 crystals, none a known magnet or with a U, 83 quadrupole couplings lay typically 10% from the measured ones, but small ones can be far off, and in four salts with nearly degenerate d orbitals Fe's Mössbauer splittings were mostly 1.6 to 3 times too large."}, "notes": ["The gradients are for atoms at rest. Vzz is the tensor's principal value of largest size. A coupling is the size of eQVzz/h, for the isotope's tabulated quadrupole moment Q (Stone, IAEA, INDC(NDS)-0833, 2021). A site's number counts its element's sites in the structure's order.", "Spin–orbit coupling is left out, which can move the gradients at and beside Cm. In our tests it moved some heavy elements' by next to nothing, and Bi's in Bi₂Se₃ by over half.", "The gradients are those of the magnetic state, whose order, uneven filling of the orbitals or slight distortion can give a site a gradient or an asymmetry that the structure's symmetry forbids. Where it makes a site's atoms differ, the largest is given. An NQR line leaves out the hyperfine field of that order, which would split it.", "The remaining notes are on the crystal's structure and ground state.", "Nearly all the compounds of Cm from which the hull is built are copies of like elements' compounds, so a missing competing phase is likelier than usual.", "r²SCAN can choose the wrong magnetic order in a metal."], "caution": "Some of these results are doubtful; see the notes after them.", "structure": {"cell": {"a": 8.007, "c": 5.173}, "sites": [["La", "2a", 0, 0, 0], ["Cm", "8c", 0.0991, 0.3012, 0.4973], ["N", "2a", 0, 0, 0.5111], ["N", "8c", 0.1025, 0.3075, 0.0333]], "relaxed_in": "r²SCAN", "starting_structure": "a guess, made by putting other elements into another crystal's structure, with its cell estimated from like compounds, by learned potentials and a fit to DFT's volumes"}, "values": {"sites": {"La": {"Vzz_1e21_V_per_m2": -3.92, "asymmetry": 0.0, "isotope": "139La", "quadrupole_coupling_size_MHz": 19.5, "highest_NQR_line_MHz": 4.19}, "Cm": {"Vzz_1e21_V_per_m2": null}, "N1": {"Vzz_1e21_V_per_m2": -1.42, "asymmetry": 0.0, "Vzz_axis": "along c (towards a neighbouring La)", "isotope": "14N", "quadrupole_coupling_size_MHz": 0.701, "highest_NQR_line_MHz": 0.526}, "N2": {"Vzz_1e21_V_per_m2": -0.76, "asymmetry": 0.23, "Vzz_axis": "along its bonds to Cm and La", "isotope": "14N", "quadrupole_coupling_size_MHz": 0.375, "highest_NQR_line_MHz": 0.302}}}, "ground_state": {"method": "r²SCAN", "program": "dft", "energy_above_hull_meV_per_atom": 17, "magnetic_order": "ferromagnetic"}, "notes_on_the_results": {"notes": ["In 10²¹ V/m², Vzz comes out as −11.4 (asymmetry 0.96) at Cm. That isn't given as a value, since the f shell may be partly filled, and this calculation can't be relied on for which of its orbitals are filled.", "By Löwdin's projections, N1's p orbital along the axis of Vzz holds 1.40 electrons, and the two across it 1.37 each on average; N2's p orbital along the axis of Vzz holds 1.38 electrons, and the two across it 1.37 each on average. These counts move charge from anions to cations, so they compare only between sites with like neighbours, and to about 0.03 electron. In our tests an imbalance of under 0.2 electron followed the gradient poorly.", "At La, a coarser mesh of k-points may change the gradient by up to a quarter, or by 0.04 × 10²¹ V/m² where it is small.", "Where the asymmetry is near 1, Vzz's sign and axis say little.", "The remaining notes are on the crystal's structure and ground state.", "The ground state's bands, in r²SCAN, touch or overlap only slightly, and that functional can close a real gap."]}, "run_times": {"this_property": ["r²SCAN single point with electric field gradients, 2 runs (10 atoms, spin-polarised): 1.7 min (1,215 k-points) and 4.0 min (2,592 k-points) on 16 vCPUs (Intel Xeon).", "r²SCAN single point (10 atoms, 720 k-points, spin-polarised): 91 s on 16 vCPUs (Intel Xeon).", "Together these used 1.9 vCPU-hours."]}}